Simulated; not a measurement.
{"formula": "Ca3MgGa", "space_group": "Cmcm", "property": "electric field gradients and quadrupole couplings", "method": {"name": "r²SCAN", "program": "dft", "known_error": "In our tests on 74 crystals, 83 quadrupole couplings of various elements lay typically 10% from the measured ones, and within 25% four times in five, though small ones can be far off."}, "notes": ["The gradients are for atoms at rest. Vzz is the tensor's principal value of largest size. A coupling is the size of eQVzz/h, for the isotope's tabulated quadrupole moment Q (Stone, IAEA, INDC(NDS)-0833, 2021). A site's number counts its element's sites in the structure's order."], "caution": "Some of these results are doubtful; see the notes after them.", "values": {"sites": {"Ca1": {"Vzz_1e21_V_per_m2": -0.29, "asymmetry": 0.26, "isotope": "43Ca", "quadrupole_coupling_size_MHz": 0.286, "highest_NQR_line_MHz": 0.061}, "Ca2": {"Vzz_1e21_V_per_m2": 0.18, "asymmetry": 0.08, "isotope": "43Ca", "quadrupole_coupling_size_MHz": 0.182, "highest_NQR_line_MHz": 0.039}, "Ca3": {"Vzz_1e21_V_per_m2": -0.41, "asymmetry": 0.88, "isotope": "43Ca", "quadrupole_coupling_size_MHz": 0.407, "highest_NQR_line_MHz": 0.08}, "Mg": {"Vzz_1e21_V_per_m2": -0.35, "asymmetry": 0.02, "isotope": "25Mg", "quadrupole_coupling_size_MHz": 1.69, "highest_NQR_line_MHz": 0.507}, "Ga": {"Vzz_1e21_V_per_m2": 0.82, "asymmetry": 0.03, "Vzz_axis": "along b", "isotope": "69Ga", "quadrupole_coupling_size_MHz": 3.4, "highest_NQR_line_MHz": 1.7}}}, "structure": {"cell": {"a": 5.349, "b": 21.014, "c": 5.349}, "sites": [["Ca", "4c", 0, 0.0718, 0.25], ["Ca", "4c", 0, 0.2502, 0.25], ["Ca", "4c", 0, 0.4295, 0.25], ["Mg", "4c", 0, 0.6602, 0.25], ["Ga", "4c", 0, 0.839, 0.25]], "relaxed_in": "r²SCAN", "starting_structure": "a calculated one from the Alexandria database"}, "ground_state": {"method": "r²SCAN", "program": "dft", "energy_above_hull_meV_per_atom": 70, "magnetic_order": "none"}, "notes_on_the_results": {"notes": ["By Löwdin's projections, Ga's p orbital along the axis of Vzz holds 1.00 electrons, and the two across it 1.02 each on average. These counts move charge from anions to cations, so they compare only between sites with like neighbours, and to about 0.03 electron. In our tests an imbalance of under 0.2 electron followed the gradient poorly.", "At Ca1, Ca2, Ca3 and Mg, a coarser mesh of k-points may change the gradient by up to a quarter, or by 0.04 × 10²¹ V/m² where it is small.", "Where the asymmetry is near 1, Vzz's sign and axis say little."]}, "run_times": {"this_property": ["r²SCAN single point with electric field gradients, 2 runs (10 atoms): 13 s (630 k-points) and 23 s (1,350 k-points) on 16 vCPUs (AMD EPYC).", "r²SCAN single point (10 atoms, 320 k-points): 32 s on 4 vCPUs (AMD EPYC).", "Together these used 12 vCPU-minutes."]}}